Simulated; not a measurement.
{"material": "amorphous Sn₅₃Zn₄₇ oxide", "family": "amorphous oxide semiconductors", "design": {"base": "Zn", "second": "Sn", "second_percent": 53, "third": null, "third_percent": 0, "fourth": null, "fourth_percent": 0}, "nominal_atomic_percent": {"O": 60.47, "Sn": 20.95, "Zn": 18.58}, "method": "One cell of this glass, which learned potentials quenched from the melt and DFT then relaxed. One cell's values scatter about the glass's. Springs kept the hot anions from pairing. So fast a quench leaves more disorder than a real glass has, and the composition may really crystallise or unmix. VASP then calculated the cells in r²SCAN+rVV10 at one k-point, without spin. A learned potential proposes how the ions follow a strain or a field, and directions in which it slides are pinned. That can leave one cell's modulus a fifth too high. The moduli are Voigt's averages, an upper bound. Neighbours are counted within 1.32 times the cation's usual distance to its three nearest anions, and their means are over the cations. The mean bond length averages each kind of bond's median. The formation energy is from the elements' crystals and molecules, with no correction. The electrons' responses are plain r²SCAN's. The spectrum is of independent electrons on a finer mesh, with the empty bands raised by HSE06's shift. Tauc's line is fitted where α is 30,000 to 200,000 per cm, and no gap is given where it ends well below the cells' lowest transitions. The index is at 633 nm, from ε∞ in a finite field, with that spectrum's dispersion.", "check_against_measurements": {"summary": "Against measurements on dense films and bulk glasses of oxides and oxynitrides, this method's mean error, and its root-mean-square error in a change, were: density 1% low and 5% (45 cases); Young's modulus 18% low and 21% (29 cases); index 1% high and 3% (34 cases); dielectric constant κ 3% low and 37% (76 cases); Tauc gap 13% low and 23% (31 cases, and 1 with no value). Over amorphous materials of all sorts, they were 1% high and 2% for 50 bond lengths, and 1% high and 13% for 53 coordination numbers. No formation energy or thermal conductivity was compared.", "properties": {"density": {"bar": "met", "least_change_taken_as_resolved": "12%"}, "Young's modulus": {"bar": "missed, with an error in a change of 21% (23% among films), against a bar of 11% and 64% for predicting no change", "least_change_taken_as_resolved": "26%"}, "refractive index": {"bar": "missed, with an error in a change of 4.1% among films, against a bar of 3.5% and 19% for predicting no change", "least_change_taken_as_resolved": "7%"}, "dielectric constant κ": {"bar": "missed, with an error in a change of 37% (45% among films), against a bar of 15% and 90% for predicting no change", "least_change_taken_as_resolved": "57%"}, "mean bond length": {"bar": "missed, with an error in a change of 2.7% among films, against a bar of 2% and 22% for predicting no change", "least_change_taken_as_resolved": "4%"}, "mean coordination number": {"bar": "missed, with an error in a change of 13% (15% among films), against a bar of 10% and 69% for predicting no change", "least_change_taken_as_resolved": "17%"}}}, "atoms_in_the_cell": {"O": 60, "Sn": 21, "Zn": 18}, "density_g_per_cm3": 6.188, "youngs_modulus_gpa": 108.75, "mean_coordination": 5.103, "mean_bond_length_angstrom": 2.031, "formation_energy_ev_per_atom": -1.686, "bulk_modulus_gpa": 94.694, "shear_modulus_gpa": 41.552, "failures": [], "structure_from_the_learned_potential": {"cubic_cell_side_angstrom": 10.758, "positions_angstrom": {"O": [[1.808, 1.15, 7.795], [5.12, 1.249, 8.464], [1.449, 9.621, 1.594], [1.726, 6.958, 2.597], [3.806, 0.73, 5.85], [6.227, 10.265, 1.222], [8.859, 8.928, 0.729], [3.177, 3.68, 7.612], [5.208, 9.291, 8.956], [1.096, 1.536, 2.171], [8.767, 5.409, 3.064], [6.655, 6.889, 9.466], [7.788, 2.378, 3.054], [10.135, 2.17, 4.257], [10.392, 6.61, 0.772], [10.397, 2.968, 9.657], [9.747, 5.838, 8.885], [1.119, 4.733, 3.831], [3.11, 4.551, 1.818], [2.631, 9.321, 7.481], [9.369, 10.667, 2.874], [0.344, 0.299, 10.367], [2.502, 2.427, 10.25], [5.378, 9.101, 6.316], [2.883, 10.275, 9.973], [4.912, 2.256, 3.785], [3.576, 7.375, 0.508], [5.797, 2.27, 0.349], [3.944, 9.559, 3.333], [4.698, 4.537, 10.039], [8.802, 1.738, 0.74], [1.362, 4.951, 9.828], [10.277, 7.373, 4.181], [0.711, 8.355, 9.573], [6.775, 5.286, 4.853], [6.097, 4.266, 2.363], [10.657, 4.056, 1.615], [4.611, 6.906, 3.301], [7.87, 9.034, 8.565], [6.803, 10.646, 3.771], [10.664, 3.12, 7.206], [7.69, 2.143, 5.725], [9.447, 4.969, 5.732], [10.109, 10.662, 8.057], [7.388, 7.752, 3.302], [7.356, 4.068, 8.088], [1.864, 2.482, 5.133], [3.751, 1.235, 1.667], [2.873, 6.711, 8.723], [3.701, 4.69, 5.119], [1.259, 5.471, 6.897], [7.934, 7.408, 6.493], [8.067, 4.6, 0.132], [5.131, 6.373, 7.142], [5.571, 3.233, 6.237], [7.631, 1.123, 9.012], [0.08, 8.04, 7.001], [8.749, 9.929, 5.452], [2.816, 7.188, 5.322], [0.993, 9.995, 4.893]], "Sn": [[0.2, 3.679, 5.327], [7.38, 3.09, 1.205], [4.295, 10.434, 7.475], [1.243, 10.139, 8.682], [3.735, 2.724, 5.736], [8.576, 0.859, 4.521], [2.104, 0.68, 0.646], [6.289, 7.961, 7.764], [3.138, 5.574, 10.635], [8.503, 6.524, 4.74], [1.436, 3.005, 8.564], [10.084, 4.797, 10.603], [10.624, 6.014, 2.676], [6.599, 3.325, 4.373], [5.078, 0.317, 2.834], [3.237, 5.787, 6.862], [7.796, 9.478, 2.343], [0.747, 6.719, 8.402], [9.172, 9.103, 7.105], [9.452, 1.164, 9.66], [2.981, 5.842, 3.647]], "Zn": [[9.975, 2.122, 2.246], [4.358, 2.653, 9.566], [8.01, 7.908, 10.212], [1.718, 0.622, 5.854], [1.04, 8.121, 5.251], [6.571, 5.009, 9.624], [6.822, 2.151, 7.546], [6.173, 0.356, 10.141], [4.502, 3.112, 1.763], [6.321, 6.148, 2.86], [6.348, 4.99, 6.746], [0.059, 8.592, 0.636], [4.513, 8.337, 4.751], [1.628, 3.359, 2.305], [0.594, 10.448, 3.148], [9.181, 4.435, 7.581], [3.612, 8.453, 9.686], [2.992, 8.426, 2.059]]}}, "structure_relaxed_by_dft": {"cubic_cell_side_angstrom": 10.75, "positions_angstrom": {"O": [[1.814, 1.142, 7.793], [5.112, 1.251, 8.439], [1.46, 9.613, 1.597], [1.726, 6.94, 2.556], [3.805, 0.726, 5.835], [6.209, 10.255, 1.228], [8.854, 8.951, 0.73], [3.165, 3.681, 7.6], [5.217, 9.297, 8.949], [1.096, 1.531, 2.176], [8.748, 5.41, 3.051], [6.662, 6.88, 9.46], [7.775, 2.378, 3.058], [10.127, 2.188, 4.262], [10.351, 6.612, 0.765], [10.387, 2.953, 9.66], [9.736, 5.83, 8.872], [1.117, 4.739, 3.833], [3.106, 4.546, 1.818], [2.634, 9.3, 7.473], [9.365, 10.665, 2.881], [0.345, 0.291, 10.362], [2.504, 2.417, 10.244], [5.384, 9.09, 6.311], [2.885, 10.264, 9.964], [4.908, 2.258, 3.789], [3.606, 7.363, 0.5], [5.787, 2.256, 0.346], [3.937, 9.551, 3.343], [4.688, 4.533, 10.033], [8.786, 1.721, 0.747], [1.355, 4.946, 9.822], [10.274, 7.369, 4.172], [0.706, 8.343, 9.564], [6.766, 5.297, 4.856], [6.087, 4.264, 2.359], [10.652, 4.056, 1.616], [4.609, 6.905, 3.278], [7.885, 9.018, 8.566], [6.796, 10.651, 3.775], [10.658, 3.121, 7.213], [7.679, 2.156, 5.727], [9.429, 4.966, 5.725], [10.108, 10.655, 8.043], [7.381, 7.759, 3.304], [7.345, 4.047, 8.098], [1.865, 2.488, 5.127], [3.744, 1.232, 1.668], [2.865, 6.703, 8.707], [3.696, 4.684, 5.104], [1.254, 5.472, 6.86], [7.932, 7.415, 6.481], [8.063, 4.579, 0.131], [5.128, 6.376, 7.142], [5.561, 3.249, 6.24], [7.621, 1.099, 9.002], [0.089, 8.034, 6.993], [8.72, 9.948, 5.463], [2.818, 7.178, 5.308], [0.979, 9.989, 4.897]], "Sn": [[0.207, 3.692, 5.337], [7.366, 3.077, 1.206], [4.292, 10.424, 7.459], [1.244, 10.122, 8.675], [3.736, 2.721, 5.727], [8.567, 0.879, 4.517], [2.102, 0.675, 0.648], [6.298, 7.958, 7.763], [3.131, 5.566, 10.634], [8.495, 6.524, 4.734], [1.437, 2.991, 8.567], [10.073, 4.79, 10.593], [10.614, 6.01, 2.666], [6.589, 3.339, 4.375], [5.068, 0.319, 2.843], [3.239, 5.777, 6.85], [7.784, 9.483, 2.345], [0.743, 6.706, 8.386], [9.175, 9.098, 7.094], [9.439, 1.153, 9.66], [2.98, 5.842, 3.637]], "Zn": [[9.967, 2.121, 2.246], [4.364, 2.644, 9.559], [8.03, 7.888, 10.215], [1.706, 0.626, 5.845], [1.054, 8.117, 5.244], [6.559, 5.001, 9.628], [6.814, 2.141, 7.542], [6.157, 0.32, 10.119], [4.489, 3.107, 1.764], [6.327, 6.148, 2.847], [6.351, 4.992, 6.758], [0.062, 8.599, 0.64], [4.533, 8.32, 4.743], [1.622, 3.352, 2.336], [0.593, 10.441, 3.146], [9.159, 4.426, 7.577], [3.613, 8.442, 9.665], [3.004, 8.416, 2.05]]}}, "run_times": ["melt and quench on the learned potential PET-MAD-S 1.6, 6 runs (99 to 101 atoms): 5,002 to 11,891 s each on 4 vCPUs (AMD EPYC, Intel Xeon).", "r²SCAN+rVV10 relaxation in VASP, 6 runs (99 to 101 atoms): 692 to 1,777 s each on 16 vCPUs (AMD EPYC, Intel Xeon).", "r²SCAN response to a field in VASP, 4 runs (99 to 101 atoms): 1,557 to 2,090 s each on 16 vCPUs (Intel Xeon).", "r²SCAN+rVV10 force constants in VASP, 4 runs (99 to 101 atoms): 1,580 to 1,918 s each on 16 vCPUs (AMD EPYC, Intel Xeon).", "r²SCAN+rVV10 elastic constants in VASP, 6 runs (99 to 101 atoms): 2,300 to 3,432 s each on 16 vCPUs (AMD EPYC, Intel Xeon).", "HSE06 levels in VASP, 4 runs (99 to 101 atoms): 222 to 334 s each on 16 vCPUs (AMD EPYC, Intel Xeon).", "r²SCAN optical spectrum in VASP, 4 runs (99 to 101 atoms): 1,175 to 1,762 s each on 16 vCPUs (AMD EPYC, Intel Xeon)."]}